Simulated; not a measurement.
{"formula": "Ge3As2Te6", "space_group": "R-3m", "property": "spin–orbit splittings at the band edges", "method": {"name": "r²SCAN with spin–orbit coupling", "program": "dft", "known_error": "In our tests on 11 semiconductors with no atom heavier than tellurium, r²SCAN's split-off energies were typically 5% under the measured ones (in Carrier and Wei, arXiv:cond-mat/0403409), while its gaps are usually too narrow, and its spin splittings have had only one test against measurement (Sakano et al., arXiv:1205.3005)."}, "notes": ["The bands, and so the gap, were made self-consistent with spin–orbit coupling, with no atom moved.", "The crystal has an inversion, which with time reversal keeps every level twofold, so no band's spins are split.", "Coordinates of k are in the reciprocal axes of the conventional cell.", "The remaining notes are on the crystal's structure and ground state.", "The ground state's two gaps alone don't show whether spin–orbit coupling has inverted the bands.", "With spin–orbit coupling a gap in r²SCAN+rVV10 is usually too narrow, unless the bands are inverted, so it needn't be nearer the real one than the gap without."], "caution": "Some of these results are doubtful; see the notes after them.", "values": {"r²SCAN_gap_without_the_coupling_eV": 0.22, "r²SCAN_gap_with_the_coupling_eV": 0.08, "valence_top_at": "zone-boundary point k = (0, 0, 1.5)", "conduction_bottom_at": "zone-boundary point k = (0, 0, 1.5)", "valence_spin_splitting_meV": 0, "valence_spin_splitting_coefficient_α_eV_Å": 0, "conduction_spin_splitting_meV": 0, "conduction_spin_splitting_coefficient_α_eV_Å": 0}, "structure": {"cell": {"a": 4.131, "c": 60.533}, "sites": [["Ge", "3a", 0, 0, 0], ["Ge", "6c", 0, 0, 0.2755], ["As", "6c", 0, 0, 0.4498], ["Te", "6c", 0, 0, 0.0859], ["Te", "6c", 0, 0, 0.1916], ["Te", "6c", 0, 0, 0.362]], "relaxed_in": "r²SCAN+rVV10", "starting_structure": "a calculated one from the Materials Project"}, "ground_state": {"method": "r²SCAN+rVV10", "program": "dft", "energy_above_hull_meV_per_atom": 33, "magnetic_order": "none"}, "notes_on_the_results": {"notes": ["In so narrow a gap the coupling may have inverted the bands, which this calculation doesn't check.", "Without the coupling, neither edge is a threefold level that lies clear of the other bands, so no split-off energy is given.", "The remaining notes are on the crystal's structure and ground state.", "In r²SCAN+rVV10, a gap as narrow as this crystal's is often half the real one, or less."]}, "run_times": {"this_property": ["r²SCAN single point, 2 runs (11 atoms): 6 s (49 k-points) and 14 s (169 k-points) on 4 vCPUs (AMD EPYC).", "r²SCAN single point with band energies, 4 runs (11 atoms, 100 k-points): from 15 s (bands at 15 k-points) to 29 s (bands at 49 k-points) on 4 vCPUs (AMD EPYC), summing to 75 s.", "r²SCAN single point with band energies (11 atoms, 100 k-points, bands at 58 k-points): 8 s on 16 vCPUs (AMD EPYC).", "r²SCAN+SOC single point with band energies (11 atoms, 49 k-points, with a search for the band edges): 4.1 min on 16 vCPUs (AMD EPYC).", "Together these used 74 vCPU-minutes."]}}